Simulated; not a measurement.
{"series": "Responses to fields and strains: HfO2 with 2n Al on cation sites and n Mo on cation sites, in a cell of 32 formula units, stress-free", "what_changes": "the number n", "about": "These values are gathered from the members' own records, and the series may have further members that aren't given here. A pair of members is compared in the methods that have both. The methods disagree on it if two put it in opposite orders, each by more than any stated margin, and it's otherwise too close to tell if one is within that margin. Signs are counted likewise. A percentage is null where the mean size is within the margin. Agreement between methods doesn't show that they're right.", "quantities": [{"quantity": "the polar phase's mean static permittivity", "methods_and_checks": ["DFT, for one domain at 0 K, from structures that the learned potential PET-MAD proposed. Each functional has its own relaxations. Against measurements, the static permittivity of stress-free cells in r²SCAN+rVV10 had errors of −31 to +145% (8 values) in HfO2 and its alloys and −11 to +27% (6 values) in ZrO2 and its alloys."], "members": [{"member": "n = 0 (Hf32O64)", "r²SCAN+rVV10": 20.9, "r²SCAN": 21.6, "PBEsol": 22.3, "LDA": 21.1, "HSE06": 20.8}, {"member": "n = 1 (Hf29Al2MoO64)", "r²SCAN+rVV10": 23.0, "r²SCAN": 25.4, "PBEsol": 24.2, "LDA": 22.5, "HSE06": 23.7}, {"member": "n = 2 (Hf26Al4Mo2O64)", "r²SCAN+rVV10": 24.2, "r²SCAN": 26.0, "PBEsol": 25.5, "LDA": 23.9}], "agreement": {"margin": 0.2, "all methods": {"on_each_member's_sign": {"agree": 3, "disagree": 0}, "on_each_pair's_order": {"agree": 3, "disagree": 0}}, "r²SCAN against r²SCAN+rVV10": {"on_each_member's_sign": {"agree": 3, "disagree": 0}, "on_each_pair's_order": {"agree": 3, "disagree": 0}, "mean_difference": 1.63, "mean_absolute_difference_as_percent_of_the_mean_size": 7.2, "mean_absolute_difference_in_changes_between_members_as_percent_of_their_mean_size": 51.5}, "PBEsol against r²SCAN+rVV10": {"on_each_member's_sign": {"agree": 3, "disagree": 0}, "on_each_pair's_order": {"agree": 3, "disagree": 0}, "mean_difference": 1.3, "mean_absolute_difference_as_percent_of_the_mean_size": 5.7, "mean_absolute_difference_in_changes_between_members_as_percent_of_their_mean_size": 6.1}, "LDA against r²SCAN+rVV10": {"on_each_member's_sign": {"agree": 3, "disagree": 0}, "on_each_pair's_order": {"agree": 3, "disagree": 0}, "mean_difference": -0.2, "mean_absolute_difference_as_percent_of_the_mean_size": 1.5, "mean_absolute_difference_in_changes_between_members_as_percent_of_their_mean_size": 21.2}, "HSE06 against r²SCAN+rVV10": {"on_each_member's_sign": {"agree": 2, "disagree": 0}, "on_each_pair's_order": {"agree": 1, "disagree": 0}, "mean_difference": 0.3, "mean_absolute_difference_as_percent_of_the_mean_size": 1.8, "mean_absolute_difference_in_changes_between_members_as_percent_of_their_mean_size": 38.1}}}, {"quantity": "the polar phase's e33, in C/m²", "methods_and_checks": ["DFT, for one domain at 0 K, from structures that the learned potential PET-MAD proposed. Each functional has its own relaxations. Signs are for an axis along the polarisation, as counted from the fluorite structure. This quantity wasn't checked against measurements in HfO2 or ZrO2."], "members": [{"member": "n = 0 (Hf32O64)", "r²SCAN+rVV10": -1.4, "r²SCAN": -1.27, "PBEsol": -1.34, "LDA": -1.47, "HSE06": -1.3}, {"member": "n = 1 (Hf29Al2MoO64)", "r²SCAN+rVV10": -1.84, "r²SCAN": -2.42, "PBEsol": -1.75, "LDA": -1.71, "HSE06": -1.89}, {"member": "n = 2 (Hf26Al4Mo2O64)", "r²SCAN+rVV10": -1.93, "r²SCAN": -2.15, "PBEsol": -1.87, "LDA": -2.07}], "agreement": {"margin": 0.015, "all methods": {"on_each_member's_sign": {"agree": 3, "disagree": 0}, "on_each_pair's_order": {"agree": 2, "disagree": 1}}, "r²SCAN against r²SCAN+rVV10": {"on_each_member's_sign": {"agree": 3, "disagree": 0}, "on_each_pair's_order": {"agree": 2, "disagree": 1}, "mean_difference": -0.223, "mean_absolute_difference_as_percent_of_the_mean_size": 18.0, "mean_absolute_difference_in_changes_between_members_as_percent_of_their_mean_size": 134.0}, "PBEsol against r²SCAN+rVV10": {"on_each_member's_sign": {"agree": 3, "disagree": 0}, "on_each_pair's_order": {"agree": 3, "disagree": 0}, "mean_difference": 0.07, "mean_absolute_difference_as_percent_of_the_mean_size": 4.1, "mean_absolute_difference_in_changes_between_members_as_percent_of_their_mean_size": 5.7}, "LDA against r²SCAN+rVV10": {"on_each_member's_sign": {"agree": 3, "disagree": 0}, "on_each_pair's_order": {"agree": 3, "disagree": 0}, "mean_difference": -0.0267, "mean_absolute_difference_as_percent_of_the_mean_size": 6.6, "mean_absolute_difference_in_changes_between_members_as_percent_of_their_mean_size": 50.9}, "HSE06 against r²SCAN+rVV10": {"on_each_member's_sign": {"agree": 2, "disagree": 0}, "on_each_pair's_order": {"agree": 1, "disagree": 0}, "mean_difference": 0.025, "mean_absolute_difference_as_percent_of_the_mean_size": 4.6, "mean_absolute_difference_in_changes_between_members_as_percent_of_their_mean_size": 34.1}}}, {"quantity": "the polar phase's d33 with its plane clamped, in pm/V", "methods_and_checks": ["DFT, for one domain at 0 K, from structures that the learned potential PET-MAD proposed. Each functional has its own relaxations. Signs are for an axis along the polarisation, as counted from the fluorite structure. This quantity wasn't checked against measurements in HfO2 or ZrO2."], "members": [{"member": "n = 0 (Hf32O64)", "r²SCAN+rVV10": -3.42, "r²SCAN": -3.1, "PBEsol": -3.42, "LDA": -3.64, "HSE06": -3.11}, {"member": "n = 1 (Hf29Al2MoO64)", "note": "Its own record lists a doubt. The polar phase's softest strain has a modulus of 79 GPa in r²SCAN+rVV10, 43 GPa in r²SCAN, 74 GPa in PBEsol, 86 GPa in LDA and 48 GPa in HSE06, so the constants d that involve it are uncertain.", "r²SCAN+rVV10": -4.69, "r²SCAN": -7.49, "PBEsol": -4.65, "LDA": -4.31, "HSE06": -4.98}, {"member": "n = 2 (Hf26Al4Mo2O64)", "note": "Its own record lists a doubt. The polar phase's softest strain has a modulus of 48 GPa in r²SCAN+rVV10, 30 GPa in r²SCAN, 43 GPa in PBEsol and 61 GPa in LDA, so the constants d that involve it are uncertain.", "r²SCAN+rVV10": -5.36, "r²SCAN": -6.13, "PBEsol": -5.58, "LDA": -5.81}], "agreement": {"margin": 0.05, "all methods": {"on_each_member's_sign": {"agree": 3, "disagree": 0}, "on_each_pair's_order": {"agree": 2, "disagree": 1}}, "r²SCAN against r²SCAN+rVV10": {"on_each_member's_sign": {"agree": 3, "disagree": 0}, "on_each_pair's_order": {"agree": 2, "disagree": 1}, "mean_difference": -1.08, "mean_absolute_difference_as_percent_of_the_mean_size": 28.9, "mean_absolute_difference_in_changes_between_members_as_percent_of_their_mean_size": 160.8}, "PBEsol against r²SCAN+rVV10": {"on_each_member's_sign": {"agree": 3, "disagree": 0}, "on_each_pair's_order": {"agree": 3, "disagree": 0}, "mean_difference": -0.06, "mean_absolute_difference_as_percent_of_the_mean_size": 1.9, "mean_absolute_difference_in_changes_between_members_as_percent_of_their_mean_size": 13.4}, "LDA against r²SCAN+rVV10": {"on_each_member's_sign": {"agree": 3, "disagree": 0}, "on_each_pair's_order": {"agree": 3, "disagree": 0}, "mean_difference": -0.0967, "mean_absolute_difference_as_percent_of_the_mean_size": 7.8, "mean_absolute_difference_in_changes_between_members_as_percent_of_their_mean_size": 42.8}, "HSE06 against r²SCAN+rVV10": {"on_each_member's_sign": {"agree": 2, "disagree": 0}, "on_each_pair's_order": {"agree": 1, "disagree": 0}, "mean_difference": 0.01, "mean_absolute_difference_as_percent_of_the_mean_size": 7.4, "mean_absolute_difference_in_changes_between_members_as_percent_of_their_mean_size": 47.2}}}, {"quantity": "the tetragonal phase's mean static permittivity", "methods_and_checks": ["DFT, for one domain at 0 K, from structures that the learned potential PET-MAD proposed. Each functional has its own relaxations. Against measurements, the static permittivity of stress-free cells in r²SCAN+rVV10 had errors of −31 to +145% (8 values) in HfO2 and its alloys and −11 to +27% (6 values) in ZrO2 and its alloys."], "members": [{"member": "n = 0 (Hf32O64)", "r²SCAN+rVV10": 79.6, "r²SCAN": 122.1, "PBEsol": 85.4, "LDA": 56.2, "HSE06": 81.3}, {"member": "n = 1 (Hf29Al2MoO64)", "note": "In every method the tetragonal cell has distorted with the cell's own period, and only 21 to 52% of the Hf and Zr that could have eight bonds keep them. That can halve its permittivity. The tetragonal phase's atoms moved further after its cell was relaxed, which leaves a stress of 0.4 GPa in LDA.", "r²SCAN+rVV10": 31.4, "r²SCAN": 25.1, "PBEsol": 27.1, "LDA": 44.6, "HSE06": 23.4}, {"member": "n = 2 (Hf26Al4Mo2O64)", "note": "In every method the tetragonal cell has distorted with the cell's own period, and only 35 to 50% of the Hf and Zr that could have eight bonds keep them. That can halve its permittivity.", "r²SCAN+rVV10": 28.2, "r²SCAN": 28.6, "PBEsol": 30.4, "LDA": 30.4, "HSE06": 27.4}], "agreement": {"margin": 0.6, "all methods": {"on_each_member's_sign": {"agree": 3, "disagree": 0}, "on_each_pair's_order": {"agree": 2, "disagree": 1}}, "r²SCAN against r²SCAN+rVV10": {"on_each_member's_sign": {"agree": 3, "disagree": 0}, "on_each_pair's_order": {"agree": 2, "disagree": 1}, "mean_difference": 12.2, "mean_absolute_difference_as_percent_of_the_mean_size": 35.3, "mean_absolute_difference_in_changes_between_members_as_percent_of_their_mean_size": 94.9}, "PBEsol against r²SCAN+rVV10": {"on_each_member's_sign": {"agree": 3, "disagree": 0}, "on_each_pair's_order": {"agree": 2, "disagree": 1}, "mean_difference": 1.23, "mean_absolute_difference_as_percent_of_the_mean_size": 8.8, "mean_absolute_difference_in_changes_between_members_as_percent_of_their_mean_size": 19.6}, "LDA against r²SCAN+rVV10": {"on_each_member's_sign": {"agree": 3, "disagree": 0}, "on_each_pair's_order": {"agree": 3, "disagree": 0}, "mean_difference": -2.67, "mean_absolute_difference_as_percent_of_the_mean_size": 27.9, "mean_absolute_difference_in_changes_between_members_as_percent_of_their_mean_size": 71.2}, "HSE06 against r²SCAN+rVV10": {"on_each_member's_sign": {"agree": 3, "disagree": 0}, "on_each_pair's_order": {"agree": 2, "disagree": 1}, "mean_difference": -2.37, "mean_absolute_difference_as_percent_of_the_mean_size": 7.5, "mean_absolute_difference_in_changes_between_members_as_percent_of_their_mean_size": 18.9}}}, {"quantity": "the monoclinic phase's mean static permittivity", "methods_and_checks": ["DFT, for one domain at 0 K, from structures that the learned potential PET-MAD proposed. Each functional has its own relaxations. Against measurements, the static permittivity of stress-free cells in r²SCAN+rVV10 had errors of −31 to +145% (8 values) in HfO2 and its alloys and −11 to +27% (6 values) in ZrO2 and its alloys."], "members": [{"member": "n = 0 (Hf32O64)", "r²SCAN+rVV10": 17.3, "r²SCAN": 17.6, "PBEsol": 18.2, "LDA": 17.5, "HSE06": 17.0}, {"member": "n = 1 (Hf29Al2MoO64)", "r²SCAN+rVV10": 18.0, "r²SCAN": 18.4, "PBEsol": 19.0, "LDA": 18.2, "HSE06": 17.9}, {"member": "n = 2 (Hf26Al4Mo2O64)", "r²SCAN+rVV10": 20.5, "r²SCAN": 20.9, "PBEsol": 22.5, "LDA": 21.5, "HSE06": 19.7}], "agreement": {"margin": 0.2, "all methods": {"on_each_member's_sign": {"agree": 3, "disagree": 0}, "on_each_pair's_order": {"agree": 3, "disagree": 0}}, "r²SCAN against r²SCAN+rVV10": {"on_each_member's_sign": {"agree": 3, "disagree": 0}, "on_each_pair's_order": {"agree": 3, "disagree": 0}, "mean_difference": 0.367, "mean_absolute_difference_as_percent_of_the_mean_size": 2.0, "mean_absolute_difference_in_changes_between_members_as_percent_of_their_mean_size": 3.1}, "PBEsol against r²SCAN+rVV10": {"on_each_member's_sign": {"agree": 3, "disagree": 0}, "on_each_pair's_order": {"agree": 3, "disagree": 0}, "mean_difference": 1.3, "mean_absolute_difference_as_percent_of_the_mean_size": 7.0, "mean_absolute_difference_in_changes_between_members_as_percent_of_their_mean_size": 34.4}, "LDA against r²SCAN+rVV10": {"on_each_member's_sign": {"agree": 3, "disagree": 0}, "on_each_pair's_order": {"agree": 3, "disagree": 0}, "mean_difference": 0.467, "mean_absolute_difference_as_percent_of_the_mean_size": 2.5, "mean_absolute_difference_in_changes_between_members_as_percent_of_their_mean_size": 25.0}, "HSE06 against r²SCAN+rVV10": {"on_each_member's_sign": {"agree": 3, "disagree": 0}, "on_each_pair's_order": {"agree": 3, "disagree": 0}, "mean_difference": -0.4, "mean_absolute_difference_as_percent_of_the_mean_size": 2.2, "mean_absolute_difference_in_changes_between_members_as_percent_of_their_mean_size": 21.9}}}]}